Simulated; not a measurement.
{"formula": "GaSeF", "space_group": "Pnnm", "property": "refractive index and optical absorption", "method": {"name": "r²SCAN+rVV10 by independent particles, moved to HSE06's gap, without excitons, local fields, phonons or spin–orbit coupling", "program": "dft", "known_error": "In our tests on 54 crystals with direct gaps over 1.2 eV, it missed the refractive index measured below the gap by 3% on average, while Abbe numbers were about a quarter too high, and absorption near the edge was often only half the measured."}, "notes": ["Local fields would lower the index and the absorption most for light polarised perpendicular to its layers. In our tests on four layered semiconductors, that index less the one within the layers was 0.2 to 0.6 too high, so a large birefringence may be half the real one, and a small one many times too small or of the wrong sign.", "The onsets share the error of HSE06's gap. In our tests on 150 semiconductors to which it gave 1 to 4 eV, HSE06 missed the measured gap by 0.3 eV on average, and was up to about 1 eV too narrow in ionic ones.", "The remaining notes are on the crystal's structure and ground state.", "The gap in r²SCAN+rVV10 is typically 20 to 30% too narrow, by our tests."], "caution": "Some of these results are doubtful; see the notes after them.", "values": {"refractive_index_at_long_wavelengths": 2.18, "electronic_permittivity": 4.77, "refractive_index_at_589_nm": 2.27, "refractive_index_at_589_nm_by_polarisation": {"along a": 2.23, "along b": 2.14, "along c": 2.44}, "birefringence_at_long_wavelengths": 0.254, "birefringence_at_589_nm": 0.299, "abbe_number": 19, "onset_of_direct_absorption_at_1_per_μm_eV": 3.84, "onset_above_band_gap_eV": 0.11, "onset_of_direct_absorption_at_10_per_μm_eV": 4.44, "direct_absorption_at_589_nm_per_μm": 0, "efficiency_of_an_ideal_solar_cell_0.5_μm_thick_by_direct_absorption_percent": 0.3}, "structure": {"cell": {"a": 5.15, "b": 11.728, "c": 3.801}, "sites": [["Ga", "4g", 0.0412, 0.1736, 0], ["Se", "4g", 0.1777, 0.6422, 0], ["F", "4g", 0.2138, 0.9288, 0]], "relaxed_in": "r²SCAN+rVV10", "starting_structure": "a calculated one from the Alexandria database"}, "ground_state": {"method": "r²SCAN+rVV10", "program": "dft", "energy_above_hull_meV_per_atom": 99, "magnetic_order": "none"}, "notes_on_the_results": {"notes": ["Every transition is moved up by 0.67 eV, which makes the least direct gap 3.74 eV, as in HSE06. That is also its band gap.", "The transition across r²SCAN+rVV10's least direct gap, at Γ, is allowed: its Kane energy 2|p|²/m is 2.53 eV, as a mean over polarisations (0.00 along a, 7.6 along b and 0.00 along c). Another strong transition lies only 0.14 eV higher, and isn't counted.", "Some polarisation reaches 1 per μm at 3.75 eV, and at 4.27 eV all of them do, a spread of 0.52 eV. By axis, it is first reached at 4.27 eV along a, 3.75 eV along b and 3.87 eV along c.", "Up to 11 eV, the mean ε₂, smoothed, has peaks of 9.3 at 5.8 eV and 7.8 at 7.5 eV.", "Spin–orbit coupling, which is left out, narrows the band gap by 0.06 eV, and may move the onsets by as much."]}, "run_times": {"this_property": ["HSE06 single point with band energies (12 atoms, 30 k-points, bands at 2 k-points): 17 s on 16 vCPUs (AMD EPYC).", "r²SCAN+rVV10 single point with independent-particle optics, 2 runs (12 atoms, 72 k-points): 21 s (1 k-point for the optics, 22 empty bands) and 3.6 min (46 empty bands) on 4 vCPUs (AMD EPYC).", "Together these used 20 vCPU-minutes."]}}